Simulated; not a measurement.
{"capacitor": "A film of polar (Pca2₁) Hf₀.₅Zr₀.₅O₂ (111), 6 cation planes thick, at the polar bulk's lattice, between Si-ended CoSi₂(111) electrodes", "model": "It's a periodic stack at 0 K, which starts as one domain with abrupt, coherent interfaces, though the search may move their outermost anions. One slab of the electrode joins the film's top to the next image's bottom, which shorts the capacitor. The cell's area is 45.3 Å², each plane has 4 of the film's cations, and the electrodes are strained onto it. The alloy is one ordered arrangement, with the same composition in every layer, so its gap can differ from a random alloy's. Unless a change is named, the film starts stoichiometric, with each face ending in a whole plane of O, one for each outermost cation. Its polar axis is at about 55° to its normal. Polarisation is counted from the cubic fluorite's, with every O kept between its two planes of cations.", "method": "Plane-wave PAW DFT in VASP 6.6.1 at 520 eV, with 4 irreducible k-points, Gaussian smearing of 0.15 eV and no spin. For each face the learned potential PET-MAD proposed structures, from a basin-hopping search of the registry and the outermost atoms' places, at one orientation of the electrode. Where it found several low ones, they were ranked by three DFT steps each, in a film of 4 cation planes whose middle was held as in the bulk. The whole stack's atoms and its third cell vector were then relaxed in r²SCAN+rVV10, with PET-MAD proposing the steps. Every other method is a single point on that structure. A barrier is the distance from the Fermi level to the film's band edge, extrapolated to its outermost cations along the straight line of the electrostatic potential at its middle's atoms, whose slope is the field. In a polar (001) fluorite that line is fitted with a tail from each face, which falls to 31% a plane, so its field is the one that the middle would have without the faces' distortions. r²SCAN+rVV10's edges are those of a crystal that repeats the film's middle, on a Γ-centred mesh and without spin–orbit coupling. Each other method's edges are those, moved by its difference from r²SCAN+rVV10 in the bulk. r²SCAN+rVV10, PBEsol, LDA and RPBE, whose gaps are too small, are each self-consistent in the whole stack. The values with HSE06's edges keep r²SCAN+rVV10's potential and Fermi level in the stack. The polarisation is the Berry phase of the crystal that repeats the middle, and the displacement field adds the electrons' response to the film's field, by PBEsol's optical permittivity. A layer's offset is null where it lacks a fifth or more of the bulk's anions. A contact is a pair within 1.2 times the sum of its covalent radii, and isn't a bond where anions lie between two metals.", "known_errors": "These ideal interfaces miss our marks against measured ones, which are rough, oxidised and full of defects. Our 52 barriers with HSE06's edges are a mean of 0.6 eV (28%) off, counting three that we couldn't calculate as wholly wrong, and their changes between electrodes 0.47 eV (94%), with 71% of signs right. In GaN the Fermi level always came out too near the valence band, by up to 1.2 eV. In our own tests, HSE06 in the whole stack differed from its edges alone by a mean of 0.15 eV, and by up to 0.7 (25%). An electrode twice as thick moved two stacks' barriers by up to 0.07 eV (3%), and Quantum ESPRESSO matched VASP's PBEsol barriers to a mean of 0.01 eV (under 1%). The barriers' changes on switching also miss our mark. Eight are a mean of 0.7 eV (130%) from measured ones, which is worse than guessing no change. SrRuO₃'s screening length on BaTiO₃ is 2.1 and 3.4 times two measured ones. An electrode twice as thick moved two stacks' changes by 0.05 eV (14 and 10%). Faces of nearly the same energy can have very different barriers, and the search can miss a lower one. Between HfO₂, Hf₀.₅Zr₀.₅O₂ and ZrO₂ on one electrode, beyond the usual shift between those films, 30% of the barriers differed by over 0.25 eV (14% of their mean), and the worst by 2.5 eV, which can reverse the change on switching. So such a difference may come from the face that was found, and not from the film or electrode.", "numerical_checks": "The relaxation took 5 DFT points, and left a largest force of 0.021 eV/Å. A single point with spin ended with no moment over 0.05 µB. A finer k-mesh moves PBEsol's barriers by up to 0.019 eV (0.5% of its gap), and the voltage across the film from 0.036 to 0.058 V (by 58%).", "the_film's_bulk": {"lattice": "stress-free", "atoms_in_its_cell": 12, "that_cell's_r²SCAN+rVV10_edges_A": [5.245, 5.035, 5.057], "angles_deg": [90.0, 90.0, 90.0], "gaps_eV": {"r²SCAN+rVV10": 4.59, "PBEsol": 4.03, "LDA": 3.97, "RPBE": 4.14, "TASK": 5.33, "HSE06": 5.75}, "the_polar_phase's_r²SCAN+rVV10_polarisation_across_the_film_uC_per_cm2": 31.9, "its_PBEsol_optical_permittivity": 5.31}, "the_electrodes": {"crystal": "fluorite-type CoSi₂", "face": "Si-ended CoSi₂(111)", "r²SCAN+rVV10_bulk_a_b_c_A": [5.307, 5.307, 5.307], "principal_strains_to_fit_the_film_percent": [-2.4, -4.9], "atomic_planes": 9, "atoms_in_its_first_plane": {"Si": 4}}, "on_switching": {"about": "The downward state is the upward one inverted. Each polarity has its own lowest interfaces, so these include any change in their bonding or registry, which a real electrode may not follow. The effective screening length is ε₀ times the barrier's change over the displacement field's, and is negative where that bonding outweighs the imperfect screening.", "either_electrode": {"electron_barrier_with_the_polarisation_pointing_away_less_towards_it_eV": {"r²SCAN+rVV10": 0.0, "PBEsol": -0.04, "LDA": -0.05, "RPBE": -0.03, "the_methods_agree_in_sign": "too close to tell", "PBEsol_on_a_finer_k-mesh": -0.06}, "r²SCAN+rVV10_effective_screening_length_A": -0.001}}, "polarised_upwards": {"outcome": "It stays polar, with 102% of the bulk's polarisation across its middle.", "between_the_outermost_cation_planes_A": 14.77, "barriers_at_the_bottom_and_top_eV": {"HSE06's edges on r²SCAN+rVV10's line-up": {"for_electrons": [1.91, 1.91], "for_holes": [3.87, 3.87]}, "r²SCAN+rVV10": {"for_electrons": [1.48, 1.49], "for_holes": [3.14, 3.13]}, "PBEsol": {"for_electrons": [1.24, 1.28], "for_holes": [2.81, 2.77]}, "LDA": {"for_electrons": [1.16, 1.21], "for_holes": [2.84, 2.79]}, "RPBE": {"for_electrons": [1.31, 1.34], "for_holes": [2.86, 2.83]}, "PBEsol_on_a_finer_k-mesh": {"for_electrons": [1.22, 1.28], "for_holes": [2.83, 2.77]}}, "upward_field_in_the_film_MV_per_cm": {"r²SCAN+rVV10": 0.0, "PBEsol": 0.2, "LDA": 0.3, "RPBE": 0.2}, "r²SCAN+rVV10_in_the_middle": {"upward_polarisation_of_its_structure_at_no_field_uC_per_cm2": 32.5, "upward_displacement_field_uC_per_cm2": 32.5, "strain_across_the_film_percent": 0.1}, "r²SCAN+rVV10_cation_planes_from_the_bottom": {"height_A": [0.0, 2.96, 5.91, 8.86, 11.81, 14.77], "cations'_offset_above_their_layer's_anions_A": [0.13, 0.18, 0.17, 0.17, 0.17, 0.22], "that_offset_in_the_bulk_A": [0.17, 0.17, 0.17, 0.17, 0.17, 0.17], "states_at_the_Fermi_level_per_eV_and_cation": [0.027, 0.0013, 8.5e-05, 0.00028, 0.008, 0.11], "nearest_phase_of_each_layer": ["polar upwards, but distorted", "polar upwards", "polar upwards", "polar upwards", "polar upwards", "polar upwards, but distorted"], "cations'_mean_Bader_charge_e": [2.59, 2.67, 2.67, 2.67, 2.67, 2.54]}, "r²SCAN+rVV10_interfaces": {"bottom": {"outermost_cations_to_the_electrode's_first_plane_A": 2.61, "that_plane's_buckling_A": 0.41, "outermost_non-metals'_heights_beyond_those_cations_A": {"O": [0.42, 0.45, 0.94, 1.17]}, "contacts_from_the_film_to_the_electrode": [{"pair": "O–Si", "per_nm2": 6.6, "shortest_and_mean_A": [1.69, 1.75]}, {"pair": "Hf–Si", "per_nm2": 11.0, "shortest_and_mean_A": [3.08, 3.25]}, {"pair": "Hf–Co", "per_nm2": 2.2, "shortest_and_mean_A": [3.1, 3.1]}, {"pair": "Zr–Si", "per_nm2": 8.8, "shortest_and_mean_A": [3.14, 3.28]}, {"pair": "Zr–Co", "per_nm2": 4.4, "shortest_and_mean_A": [3.26, 3.41]}], "Bader_charge_of_the_electrode's_nearer_half_e_per_nm2": 2.8, "outermost_non-metals'_mean_Bader_charges_e": {"O": -1.4}, "search": "PET-MAD relaxed 192 structures, and DFT tried 4. In J/m² over the chosen one they had 0.00, 0.20, 0.21, 0.12 in r²SCAN+rVV10, roughly, and 0.00, 0.02, 0.08, 0.29 on PET-MAD."}, "top": {"outermost_cations_to_the_electrode's_first_plane_A": 2.52, "that_plane's_buckling_A": 0.23, "outermost_non-metals'_heights_beyond_those_cations_A": {"O": [-0.17, 0.34, 0.86, 0.88]}, "contacts_from_the_film_to_the_electrode": [{"pair": "O–Si", "per_nm2": 4.4, "shortest_and_mean_A": [1.71, 1.75]}, {"pair": "Zr–Si", "per_nm2": 8.8, "shortest_and_mean_A": [3.01, 3.16]}, {"pair": "Hf–Si", "per_nm2": 8.8, "shortest_and_mean_A": [3.06, 3.15]}, {"pair": "Hf–Co", "per_nm2": 4.4, "shortest_and_mean_A": [3.13, 3.32]}, {"pair": "Zr–Co", "per_nm2": 4.4, "shortest_and_mean_A": [3.24, 3.32]}], "Bader_charge_of_the_electrode's_nearer_half_e_per_nm2": 0.52, "outermost_non-metals'_mean_Bader_charges_e": {"O": -1.41}, "search": "PET-MAD relaxed 192 structures, and DFT tried 4. In J/m² over the chosen one they had 0.00, 0.01, 0.08, 0.03 in r²SCAN+rVV10, roughly, and 0.00, 0.12, 0.13, 0.15 on PET-MAD."}}, "r²SCAN+rVV10_structure": {"formula": "O48Hf12Zr12Si24Co12", "cell_A": [[-3.486, 6.227, 0.0], [-7.27, 0.0, 0.0], [-1.199, -1.217, 27.907]], "only_these_atoms_are_printed": "those from 0.7 Å inside the outermost cations' planes to 3.7 Å outside", "atoms_x_y_z_A": "Co -1.98 3.04 -3.69; Co -7.17 6.12 -3.52; Co -3.55 6.11 -3.31; Co -5.67 3.15 -3.27; Si -3.75 2.00 -2.80; Si -8.95 5.03 -2.70; Si -7.56 1.99 -2.54; Si -5.42 5.23 -2.39; O -8.29 4.70 -1.17; O -8.19 1.80 -0.94; O -5.61 5.39 -0.59; O -3.47 4.22 -0.45; O -5.61 1.18 -0.42; Hf -10.75 6.22 -0.21; Zr -5.19 3.15 -0.04; Zr -3.94 0.02 0.03; Hf -9.03 3.30 0.23; O -3.39 1.96 0.56; O -5.07 5.52 14.07; Hf -6.72 4.29 14.57; O -8.59 3.46 14.60; Zr -3.17 4.29 14.71; Zr -1.01 1.25 14.82; Hf -4.95 1.36 14.97; O -6.61 0.07 15.11; O -2.96 1.72 15.63; O -4.99 3.64 15.65; Si -4.96 4.63 17.15; Si -8.51 4.99 17.31; Si -3.04 1.81 17.33; Si -6.78 1.79 17.37; Co -1.26 0.56 17.97; Co -6.79 3.88 18.05; Co -4.90 0.85 18.06; Co -3.06 3.98 18.10"}}, "run_times": ["r²SCAN+rVV10 relaxation of the film's bulk crystal in VASP (12 atoms): 830 s on 32 vCPUs (AMD EPYC).", "r²SCAN+rVV10, PBEsol, LDA, RPBE, TASK band edges of the film's bulk crystal in VASP (12 atoms): 117 s on 32 vCPUs (AMD EPYC).", "HSE06 band edges of the film's bulk crystal in VASP (12 atoms): 3,415 s on 32 vCPUs (AMD EPYC).", "r²SCAN+rVV10 Berry phases and PBEsol optical permittivity of the film's bulk crystal in VASP (12 atoms): 938 s on 32 vCPUs (AMD EPYC).", "r²SCAN+rVV10 relaxation of an electrode's bulk crystal in VASP (12 atoms): 708 s on 16 vCPUs (AMD EPYC).", "search for an interface's structure with the learned potential PET-MAD, 2 runs (72 atoms): 283 to 365 s each on 32 vCPUs (Intel Xeon).", "first relaxation of a capacitor with the learned potential PET-MAD, 8 runs (84 to 108 atoms): 12 to 26 s each on 8 vCPUs (AMD EPYC, Intel Xeon).", "r²SCAN+rVV10 relaxation of a capacitor in VASP, with steps from PET-MAD, 8 runs (84 to 108 atoms): 959 to 1,931 s each on 32 vCPUs (AMD EPYC, Intel Xeon).", "r²SCAN+rVV10 single point of a capacitor in VASP, with Bader charges by critic2 (108 atoms): 872 s on 32 vCPUs (AMD EPYC).", "PBEsol, LDA, RPBE single points of a capacitor in VASP (108 atoms): 820 s on 32 vCPUs (AMD EPYC).", "PBEsol single point of a capacitor in VASP (108 atoms): 621 s on 32 vCPUs (AMD EPYC).", "r²SCAN+rVV10 single point of a capacitor with spin in VASP (108 atoms): 1,573 s on 32 vCPUs (AMD EPYC).", "single points of a capacitor in VASP, with no result: 1,570 s on 32 vCPUs (AMD EPYC).", "r²SCAN+rVV10 band edges and Berry phase of a crystal that repeats the film's middle in VASP (12 atoms): 112 s on 32 vCPUs (AMD EPYC)."]}